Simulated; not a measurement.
{"what": "The passage of one Re atom through graphene with a 21.8° tilt boundary of pentagons and heptagons.", "series": ["Metals through graphene with a 21.8° tilt boundary of pentagons and heptagons (the metal changes)", "Re through openings in graphene (the opening changes)"], "method": "Plane-wave PAW DFT in our DFT code, with a smooth cutoff about 420 eV, Gaussian smearing of 0.05 eV, a dipole correction and a search for lower electronic states at each minimum and top. Structures, and every value that names no other method, are from r²SCAN+rVV10 on a shifted 2×2 k-mesh, at its own lattice constant. The values of HSE06+rVV10, rev-vdW-DF2, RPBE are single points at those structures, and not their own minima or saddles. HSE06's rVV10 has our DFT code's own fitted damping. RPBE has no dispersion. Each value under energies includes the change that r²SCAN+rVV10 gave on a shifted 4×4 k-mesh. The periodic cell is neutral, with one guest, and the sheet free-standing, with no substrate, metal film or field. Energies are static, with no zero-point or thermal terms, and with collinear spin and no spin–orbit coupling.", "search": "The learned potential PET-MAD-S 1.6 proposed the structures: it dropped the atom on up to ten spots of each face (or of one, where they're alike) and put it at 16 random places in the sheet, all within 2.3 Å of the defect's middle, and relaxed 10 ways through, of which 2 had their minima relaxed in DFT. The minima and tops given here were then relaxed in r²SCAN+rVV10, with every atom free and the cell fixed, the tops by a climbing elastic band. The atom was also dropped into the widest channel in r²SCAN+rVV10 itself. The path is the lowest over all those hops, which may be joined through copies by symmetry. Hops that looked far lower than the highest weren't climbed. No path was tried on which the atom stays behind in place of one of the sheet's, so a lower route may exist. The landings and the path were chosen on the coarser k-mesh. In choosing the deepest minimum, two more within 0.15 eV of the lowest were also compared on the finer one.", "lab_check": "The barriers are unchecked, as we found no measured one for a metal's passage through a known opening. Against related measurements, mostly on supported sheets or bulk crystals, r²SCAN+rVV10 missed two of our marks. Taking a top under the free atom's energy plus 0.3 eV as passable, it gave 4 of 5 reported outcomes (3 of them inferred with DFT's help), but not the only one that was blocked, Au at bilayer silica. For K on graphene it gave a binding 46% (0.46 eV) stronger, and a height just over 7% lower, than those on graphite, against marks of 25% and 7%. It met our marks on 6 bond lengths in graphene's holes (1.2% off on average; 4 are EXAFS fits of N-doped carbon powders) and on adatoms' sites and magnetism (5 of 6 right, but not Co's site).", "known_errors": "The search can miss a lower path or minimum. A second one, with other random starts and twice the effort, moved 5 of 58 random cases' barriers by over 0.1 eV: one down by 0.4 eV (53%), and four up by 8 to 14%. Another learned potential led DFT to a barrier over 0.1 eV lower in 2 of 27 (by 4 to 5%), and to such a deeper minimum in 1 of 28 (by 7% of its binding). Cells about twice as large moved 10 barriers by 0.05 eV on average (1.5% of their mean, but 45% of the smallest), and their binding energies by up to 7%, though the cases that depend most on the k-mesh weren't among them. In 4 cases VASP, on the same structures, differed by up to 0.02 eV in the barrier (at most 8%) and up to 0.13 eV in the binding energy (29% of that one).", "definitions": "A minimum counts if the guest has pulled none of the sheet's atoms from its place and lies within 3.1 Å of the defect's axis, or else only where no other was found. A landing is the lowest such one that an atom dropped from that side relaxed into, which can lie within the sheet, or at which the proposed paths stopped at over 0.5 Å from the middle on that side, if the way from there has the same top. A barrier is the path's top over that landing, so it leaves out the energy to get away again afterwards. The binding energy is the free atom's and the empty sheet's, less that of the deepest minimum that counts, which needn't lie on the path. A height is over the sheet's middle plane, as that lies about the atom. The solid metal is hcp Re.", "empty_sheet": {"cell": "C96", "unstrained_lattice_constant_A": 2.455, "faces_are_alike": true, "widest_straight_channel_radius_to_the_nuclei_A": 1.54, "buckling_A": 0.11, "cell_moment_muB": {"r²SCAN+rVV10": 0.0, "HSE06+rVV10": 0.0, "rev-vdW-DF2": 0.0, "RPBE": 0.0}, "work_function_of_the_upper_face_eV": 4.41, "about": "The cell holds two opposed boundaries, 9.7 Å apart, and its sides were relaxed before the guest came."}, "free_atom_moment_muB": {"r²SCAN+rVV10": 5.0, "HSE06+rVV10": 5.0, "rev-vdW-DF2": 5.0, "RPBE": 5.0}, "outcome": "In r²SCAN+rVV10 the cell's moment is 5 μB at the upper landing and 0 at the top, so the barrier assumes that the spin changes freely on the way.", "energies": {"barrier_from_above_eV": {"r²SCAN+rVV10": 2.99, "HSE06+rVV10": 3.51, "rev-vdW-DF2": 2.14, "RPBE": 2.45}, "binding_energy_eV": {"r²SCAN+rVV10": 0.7, "HSE06+rVV10": 0.53, "rev-vdW-DF2": 0.38, "RPBE": -0.11}, "top_over_the_free_atom_eV": {"r²SCAN+rVV10": 2.29, "HSE06+rVV10": 2.98, "rev-vdW-DF2": 1.76, "RPBE": 2.56}, "deepest_minimum_over_the_solid_metal_eV": {"r²SCAN+rVV10": 7.27}, "top_over_the_solid_metal_eV": {"r²SCAN+rVV10": 10.25}, "deepest_minimum_over_an_adatom_on_the_perfect_sheet_eV": {"r²SCAN+rVV10": -0.53, "HSE06+rVV10": -0.52, "rev-vdW-DF2": -0.33, "RPBE": -0.44}, "top_over_an_adatom_on_the_perfect_sheet_eV": {"r²SCAN+rVV10": 2.46, "HSE06+rVV10": 2.99, "rev-vdW-DF2": 1.81, "RPBE": 2.01}}, "agreement": {"barrier_from_above": "The 4 functionals span 1.37 eV (46% of r²SCAN+rVV10's value), and agree on the sign.", "binding_energy": "The 4 functionals span 0.81 eV (116% of r²SCAN+rVV10's value), and differ in sign.", "top_over_the_free_atom": "The 4 functionals span 1.22 eV (53% of r²SCAN+rVV10's value), and agree on the sign."}, "rates": {"about": "log₁₀ of the passages a second of an atom at the upper landing, by Arrhenius's law with an assumed, and not calculated, attempt frequency of 10¹³ per second. It leaves out getting away on the far side, and the atom's leaving by easier ways.", "at_100_C": {"r²SCAN+rVV10": -27.4, "HSE06+rVV10": -34.4, "rev-vdW-DF2": -15.9, "RPBE": -20.1, "spread_in_decades": 18.5}, "at_400_C": {"r²SCAN+rVV10": -9.4, "HSE06+rVV10": -13.3, "rev-vdW-DF2": -3.0, "RPBE": -5.3, "spread_in_decades": 10.3}}, "landing_from_above": {"height_A": 2.22, "nearest_neighbours_A": {"C": [2.37, 2.37, 2.6, 2.6]}, "guest_hirshfeld_moment_muB": 5.12, "guest_bader_charge_e": 0.55, "largest_move_of_a_sheet_atom_A": 0.14, "cell_moment_muB": {"r²SCAN+rVV10": 5.0, "HSE06+rVV10": 5.0, "rev-vdW-DF2": 5.0, "RPBE": 5.0}, "work_function_of_the_upper_face_eV": 4.12}, "top_of_the_path": {"height_A": 0.24, "nearest_neighbours_A": {"C": [1.89, 1.9, 1.99, 2.01, 2.23, 2.3, 2.32]}, "guest_hirshfeld_moment_muB": 0.0, "guest_bader_charge_e": 1.35, "sheet_bonds_opened": ["C–C from 1.44 to 2.59 Å", "C–C from 1.49 to 2.72 Å"], "largest_move_of_a_sheet_atom_A": 1.5, "cell_moment_muB": {"r²SCAN+rVV10": 0.0, "HSE06+rVV10": 0.0, "rev-vdW-DF2": 0.0, "RPBE": 0.0}, "work_function_of_the_upper_face_eV": 4.44, "energy_of_bending_the_sheet_alone_eV": 11.04}, "path": {"about": "From above to below, in r²SCAN+rVV10, without the finer mesh. Energies count from the landing from above, and the images' include the smearing's entropy.", "steps": [{"minimum_eV": 0.0, "height_A": 2.22, "nearest_neighbours_A": {"C": [2.37, 2.37, 2.6, 2.6]}}, {"hop": "climbed", "top_eV": 0.38, "images_height_A": [2.22, 2.21, 2.09, 2.01, 2.14, 2.14, 1.8, 1.65], "images_eV": [0.0, 0.03, 0.07, 0.06, 0.07, 0.07, 0.38, 0.22], "images_cell_moment_muB": [5.0, 5.0, 5.0, 5.0, 5.0, 5.0, 5.0, 1.0]}, {"minimum_eV": 0.22, "height_A": 1.65, "nearest_neighbours_A": {"C": [2.11, 2.15, 2.15, 2.19, 2.36, 2.38]}}, {"hop": "climbed", "top_eV": 1.53, "images_height_A": [1.65, 1.75, 2.1, 2.12, 2.11, 1.74, 1.42, 1.17, 1.13], "images_eV": [0.22, 0.3, 0.05, 0.03, 0.13, 0.96, 1.53, 1.08, 1.05], "images_cell_moment_muB": [1.0, 1.0, 5.0, 5.0, 5.0, 3.0, 1.0, 1.0, 1.0], "its_dips_relaxed": [{"minimum_eV": 0.03, "height_A": 2.14, "nearest_neighbours_A": {"C": [2.11, 2.34]}}]}, {"minimum_eV": 1.05, "height_A": 1.13, "nearest_neighbours_A": {"C": [1.93, 1.95, 2.02, 2.13, 2.45]}}, {"hop": "climbed", "top_eV": 2.97, "images_height_A": [1.13, 1.16, 1.22, 1.31, 1.11, 0.24, -1.07, -1.13], "images_eV": [1.05, 1.15, 1.56, 1.91, 2.13, 2.97, 1.15, 1.05], "images_cell_moment_muB": [1.0, 1.0, 1.0, 1.0, 1.0, 0.0, 1.0, 1.0]}, {"minimum_eV": 1.05, "height_A": -1.13, "nearest_neighbours_A": {"C": [1.93, 1.95, 2.02, 2.13, 2.45]}}, {"hop": "a copy of another by symmetry", "top_eV": 1.53, "images_height_A": [-1.13, -1.17, -1.42, -1.74, -2.11, -2.12, -2.1, -1.75, -1.65], "images_eV": [1.05, 1.08, 1.53, 0.96, 0.13, 0.03, 0.05, 0.3, 0.22], "images_cell_moment_muB": [1.0, 1.0, 1.0, 3.0, 5.0, 5.0, 5.0, 1.0, 1.0], "its_dips_relaxed": [{"minimum_eV": 0.03, "height_A": -2.14, "nearest_neighbours_A": {"C": [2.11, 2.34]}}]}, {"minimum_eV": 0.22, "height_A": -1.65, "nearest_neighbours_A": {"C": [2.11, 2.15, 2.15, 2.19, 2.36, 2.38]}}, {"hop": "a copy of another by symmetry", "top_eV": 0.38, "images_height_A": [-1.65, -1.8, -2.14, -2.14, -2.01, -2.09, -2.21, -2.22], "images_eV": [0.22, 0.38, 0.07, 0.07, 0.06, 0.07, 0.03, 0.0], "images_cell_moment_muB": [1.0, 5.0, 5.0, 5.0, 5.0, 5.0, 5.0, 5.0]}, {"minimum_eV": 0.0, "height_A": -2.22, "nearest_neighbours_A": {"C": [2.37, 2.37, 2.6, 2.6]}}], "crosses_this_far_from_the_axis_A": 0.3, "higher_paths_tops_eV": [3.03]}, "structures": {"about": "Cartesian positions in Å, from r²SCAN+rVV10, of the guest and of 24 of the sheet's atoms about its way.", "cell": [[13.051, 0.0, 0.0], [0.0, 19.346, 0.0], [0.0, 0.0, 14.0]], "empty": ["C -3.27 2.38 0.04", "C -2.78 1.10 0.05", "C -1.43 0.72 0.05", "C 0.95 1.38 0.04", "C -0.44 1.71 0.04", "C 1.84 2.52 0.03", "C -0.92 3.08 0.02", "C 3.74 -1.10 0.05", "C 3.26 2.38 0.04", "C 3.26 -2.38 0.04", "C -2.31 -3.41 0.02", "C 2.89 0.00 0.06", "C 1.50 0.00 0.05", "C 3.74 1.10 0.05", "C 1.84 -2.52 0.03", "C -0.44 -1.71 0.04", "C 0.95 -1.38 0.04", "C -0.92 -3.08 0.02", "C 0.00 -4.16 0.01", "C 1.38 -3.87 0.01", "C -1.43 -0.72 0.05", "C -3.64 0.00 0.06", "C -2.78 -1.10 0.05", "C -3.27 -2.38 0.04"], "landing_from_above": ["Re -1.99 -0.01 2.37", "C -3.28 2.39 0.11", "C -2.79 1.11 0.17", "C -1.43 0.72 0.19", "C 0.95 1.39 0.10", "C -0.43 1.73 0.12", "C 1.85 2.53 0.08", "C -0.91 3.09 0.08", "C 3.74 -1.11 0.11", "C 3.26 2.38 0.08", "C 3.26 -2.38 0.07", "C -2.31 -3.42 0.05", "C 2.89 0.00 0.13", "C 1.50 0.00 0.11", "C 3.74 1.11 0.12", "C 1.85 -2.53 0.06", "C -0.43 -1.73 0.11", "C 0.95 -1.39 0.09", "C -0.91 -3.09 0.06", "C 0.00 -4.17 0.01", "C 1.39 -3.87 0.02", "C -1.43 -0.72 0.19", "C -3.64 0.00 0.17", "C -2.79 -1.11 0.16", "C -3.28 -2.39 0.10"], "top_of_the_path": ["Re -0.08 -0.33 -0.08", "C -3.26 2.37 0.27", "C -2.77 1.08 0.11", "C -1.47 0.82 0.49", "C 1.03 1.53 0.71", "C -0.46 1.82 0.70", "C 1.91 2.63 0.66", "C -0.90 3.16 0.63", "C 3.69 -1.07 -0.29", "C 3.32 2.40 0.53", "C 3.20 -2.35 -0.63", "C -2.40 -3.51 -0.87", "C 2.95 0.05 0.17", "C 1.64 0.23 0.49", "C 3.82 1.12 0.33", "C 1.82 -2.64 -0.94", "C -0.55 -2.06 -1.41", "C 0.82 -1.69 -1.26", "C -1.01 -3.33 -1.06", "C -0.03 -4.32 -0.85", "C 1.37 -3.99 -0.85", "C -1.44 -0.95 -1.40", "C -3.55 0.01 -0.43", "C -2.77 -1.08 -0.96", "C -3.30 -2.39 -0.85"]}, "run_times": ["relaxation with r²SCAN+rVV10 in our DFT code (2 atoms): 4 s on 8 vCPUs (AMD EPYC).", "starting structures, relaxed by the learned potential PET-MAD-S 1.6 (96 atoms): 95 s on 4 vCPUs (AMD EPYC).", "relaxation with r²SCAN+rVV10 in our DFT code (96 atoms): 37 s on 16 vCPUs (AMD EPYC).", "r²SCAN+rVV10 relaxations in our DFT code, with searches for lower electronic states, 11 runs (96 to 97 atoms): 43 to 1,052 s each on 16 vCPUs (AMD EPYC, Intel Xeon).", "a search for resting places and paths, by the learned potential PET-MAD-S 1.6 (97 atoms): 1,579 s on 8 vCPUs (Intel Xeon).", "r²SCAN+rVV10 climbing elastic band in our DFT code, with a search for lower electronic states at its top, 10 runs (97 atoms): 1,058 to 3,223 s each on 16 vCPUs (AMD EPYC, Intel Xeon).", "single points in our DFT code, with searches for lower electronic states, by r²SCAN+rVV10, rev-vdW-DF2, RPBE, 6 runs (1 to 97 atoms): 47 to 755 s each on 16 vCPUs (AMD EPYC, AMD EPYC 9755, Intel Xeon).", "HSE06+rVV10 single point in our DFT code, started from r²SCAN+rVV10's, with searches for lower electronic states, 4 runs (1 to 97 atoms): 14 to 43 s each on one H200.", "single points in our DFT code, with searches for lower electronic states, by r²SCAN+rVV10 (96 atoms): 199 s on 16 vCPUs (AMD EPYC).", "r²SCAN+rVV10 relaxation of the solid metal in our DFT code (2 atoms): 32 s on 8 vCPUs (AMD EPYC)."]}